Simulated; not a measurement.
{"step": "MoOI* → MoO* + I*", "face": "tetragonal MoSi₂(112)", "about": "Part of a network of reactions for the thermal atomic layer deposition of MoSi2 on itself. The slab was cut from the crystal at rev-vdW-DF2's lattice (a = 3.215, c = 7.867 Å), and is 8.3 Å thick, with its lowest 57% of atoms held and Si outermost. In rev-vdW-DF2 it had the lowest surface energy of 19 endings of 9 low-index faces that aren't polar, each in its smallest cell, at chemical potentials midway between those of the film's equilibria with its two neighbouring solids. In rev-vdW-DF2's tests of this slab with Cl, CO and an adatom, a finer k-mesh than the energies' moved an energy of adsorption by up to 0.02 eV (1.8%), a wider cell (where the site was the same) by 0.03 eV (2.3%), and more held layers by 0.09 eV (7.4%), where the percentages are of those energies' mean size. Its outer atoms shift off their symmetric places, in patterns that lie within 0.02 eV a cell of one another. The film is taken to be this form of the crystal, though it may grow in another, or be amorphous.", "method": "Plane-wave PAW DFT in our DFT code. rev-vdW-DF2 made the structures and vibrations, from starts that learned potentials proposed, and r²SCAN+rVV10, optB88-vdW and RPBE are single points on those structures. optB88-vdW is close kin to rev-vdW-DF2, so their agreement shows little, and RPBE has no dispersion, so it binds large fragments too weakly. A star marks what is adsorbed. Each fragment is alone in its cell on a clean face, where a film that grows is crowded and rough. Energies are electronic, with no zero-point energy unless they say so. The slab is Mo24Si60, with its lowest 48 atoms held, in a cell of 1.24 nm² by 25 Å, with a dipole correction. Its k-mesh is 2×2 shifted for structures and 3×3 for energies, which are extrapolated from a Gaussian smearing of 0.2 eV. Each energy had a search for lower electronic states. rev-vdW-DF2's also tested for a magnet, and the other methods have spin only where it found one. Wavenumbers are with the slab held still, so by the reduced mass the stretch of a bond to one of its atoms is too low, by up to about half where that atom is much the lighter. Reactants and products are each at their lowest found, and apart, from runs that aren't among those timed here. Atoms count as bonded within 1.22 times the sum of their covalent radii plus 0.1 Å, and hollows of different stacking aren't told apart.", "search": "The learned potential PET-MAD began 18 scans and 40 guesses with the bonds half made, and refined the lowest, which it also tried at 24 other places. Another learned potential climbed from 32 copies of the lowest tops. DFT tried 1 of the lowest paths, and a lower one may exist. Moves between sites and conformers are taken to be faster than the step. One calculator jumped between all these structures, which is the likely cause of any warning on its trajectory's energy.", "known_errors": ["Against 15 barriers of small molecules on Ru, Rh, Ir and NiAl, derived from measurements (three are those of functionals that match molecular beams, one of them RPBE), the mean absolute error was 0.41 eV (46% of the mean size) in rev-vdW-DF2, 0.50 (55%) in r²SCAN+rVV10, 0.35 (39%) in optB88-vdW and 0.16 (18%) in RPBE. On average rev-vdW-DF2 put the 7 from the gas 0.56 eV (77%) too low, the 5 splittings on the surface 0.29 eV (31%) too low and the 3 recombinations 0.28 eV (22%) too high. In rev-vdW-DF2, 29 differences between them of over 0.2 eV (0.87 on average) were 58% off, and 86% had the right sign. So rev-vdW-DF2 missed our pass mark (0.2 eV and 25%, with differences under 50% off and 85% right in sign). RPBE met it. Trends between faces are barely tested. No measured case had a halogen, a precursor or a large ligand, or was on Mo or a silicide.", "In all 26 whole reactions that were checked against tabulated enthalpies (of metal halides, carbonyls and RuO₄), all four methods put the way from the gaseous precursor to the film too far uphill, by a mean 1.6 to 1.9 eV a molecule (47% to 57% of the mean size). Their spread doesn't show this error, and how it's shared among the steps is unknown.", "A random 162 steps were searched again on PET-MAD alone, about three times as hard and from another seed. In rev-vdW-DF2 its top was over 0.1 eV lower (about 14% of a typical barrier) in 24, and that much higher in 11. Only 10 of the lower ones were converged saddles that lead to the products, and those were at most 0.5 eV lower.", "As a test of the program alone, VASP made r²SCAN+rVV10 single points on the same structures for 1099 steps of smaller fragments without spin. Its barriers differed from our DFT code's by a mean 0.004 eV (0.6% of their mean size), and by at most 0.03."], "outcome": "The top is a saddle that was converged on DFT's forces, with a negative curvature along its mode. DFT relaxations from its two sides gave the structures before and after it. Those could stop at 0.05 eV/Å, so either may be a shelf and no true minimum.", "top_above_the_reactants_eV": {"rev-vdW-DF2": 0.45, "r²SCAN+rVV10": 0.54, "optB88-vdW": 0.48, "RPBE": 0.43, "range": "0.11 eV, 23% of their mean size (0.09 eV without RPBE)"}, "reaction_energy_eV": {"rev-vdW-DF2": 0.27, "r²SCAN+rVV10": 0.3, "optB88-vdW": 0.28, "RPBE": 0.14, "range": "0.16 eV, 65% of their mean size (0.03 eV without RPBE)", "signs": "agree"}, "rates": {"about": "By transition-state theory, at kT/h over the highest in free energy of the top and the two sides, with no tunnelling, diffusion or count of equivalent paths. Where two fragments meet, a constant is per site, and is to be multiplied by both coverages. The adsorbate's atoms vibrate harmonically on a rigid slab, with imaginary modes and those under 50 cm⁻¹ raised to that, which understates the entropy of what is loosely bound.", "°C": [200, 300, 400], "forward": {"rev-vdW-DF2_zero_point_change_to_the_top_eV": -0.01, "rev-vdW-DF2_prefactor_over_the_top_at_300_°C_per_s": "1.7e+12", "log10_rate_constant_per_s": {"rev-vdW-DF2": [7.4, 8.3, 8.9], "r²SCAN+rVV10": [6.6, 7.6, 8.3], "optB88-vdW": [7.2, 8.1, 8.7], "RPBE": [7.7, 8.5, 9.1], "range": [1.1, 0.9, 0.8], "range_without_RPBE": [0.8, 0.7, 0.6]}}, "backward": {"rev-vdW-DF2_zero_point_change_to_the_top_eV": 0.0, "rev-vdW-DF2_prefactor_over_the_top_at_300_°C_per_s": "1.8e+12", "log10_rate_constant_per_s": {"rev-vdW-DF2": [10.3, 10.7, 10.9], "r²SCAN+rVV10": [9.8, 10.2, 10.5], "optB88-vdW": [10.2, 10.6, 10.8], "RPBE": [9.2, 9.7, 10.1], "range": [1.1, 1.0, 0.8], "range_without_RPBE": [0.5, 0.5, 0.4]}}}, "in_rev-vdW-DF2": {"apart": {"MoOI*": "Mo to 2 Mo and 5 Si; O to 1 Si", "MoO*": "Mo to 2 Mo and 5 Si; O to 1 Si", "I*": "I to 1 Si"}, "along_the_path": {"before": {"eV_against_the_top_on_the_structures_mesh": -0.41, "parting_Mo1–I2_Å": 2.67, "bonded": "Mo to 2 Mo and 5 Si; O to 1 Si"}, "top": {"eV_against_the_top_on_the_structures_mesh": 0.0, "parting_Mo1–I2_Å": 3.35, "bonded": "Mo to 2 Mo and 5 Si; I to 1 Si; O to 1 Si"}, "after": {"eV_against_the_top_on_the_structures_mesh": -0.09, "parting_Mo1–I2_Å": 4.58, "bonded": "Mo to 2 Mo and 5 Si; I to 1 Si; O to 1 Si"}}, "at_the_top": {"bonds_to_the_slab_Å": {"Mo1–Si(s)": [2.51, 2.53, 2.54, 2.58, 2.59], "Mo1–Mo(s)": [3.04, 3.36], "I2–Si(s)": [2.7], "O3–Si(s)": [1.67]}, "own_bonds_Å": {"Mo1–I2": 3.35, "Mo1–O3": 2.0}, "bader_charge_e": -1.12, "bader_charges_e": {"Mo1": 0.59, "I2": -0.37, "O3": -1.34}, "work_function_eV": {"clean": 4.58, "with_it": 4.95}, "d_band_centre_of_the_bonded_atoms_when_clean_eV": -0.28, "largest_move_of_a_slab_atom_Å": 0.41, "wavenumbers_cm-1": "21i 38 104 142 162 194 232 449 646", "structure_Å": "Mo1 0.00 0.00 0.75; I2 2.62 1.03 2.55; O3 0.59 -1.69 1.63; Si(s) -0.16 0.14 -1.77; Mo(s) 2.24 -0.63 -1.21; Mo(s) -0.94 2.60 -1.15; Si(s) -1.70 -1.51 -0.48; Si(s) 1.39 1.73 -0.42; Si(s) 0.81 -2.37 0.13; Si(s) -2.30 0.85 0.09; Si(s) 3.75 1.13 0.10"}}, "run_times": ["a search for a fragment's poses with the learned potential PET-MAD (87 atoms): 406 s on 16 vCPUs (AMD EPYC).", "a search for a step's saddles with the learned potential PET-MAD (87 atoms): 934 s on 16 vCPUs (AMD EPYC).", "rev-vdW-DF2 search for a saddle and its ends in our DFT code, with the learned potential PET-MAD choosing the steps (87 atoms): 324 s on 16 vCPUs (AMD EPYC).", "rev-vdW-DF2 relaxation of a slab in our DFT code (84 atoms): 23 s on 16 vCPUs (AMD EPYC).", "rev-vdW-DF2 single point on a slab in our DFT code, with a search for lower electronic states, 3 runs (84 to 87 atoms): 16 to 554 s each on 16 vCPUs (AMD EPYC, Intel Xeon).", "r²SCAN+rVV10 single point on a slab in our DFT code, with a search for lower electronic states, 2 runs (84 to 87 atoms): 92 to 171 s each on 16 vCPUs (AMD EPYC, Intel Xeon).", "optB88-vdW single point on a slab in our DFT code, with a search for lower electronic states, 2 runs (84 to 87 atoms): 29 to 38 s each on 16 vCPUs (AMD EPYC).", "RPBE single point on a slab in our DFT code, with a search for lower electronic states, 2 runs (84 to 87 atoms): 41 to 108 s each on 16 vCPUs (AMD EPYC, Intel Xeon).", "searches for saddles and their ends with a learned potential, and not DFT (87 atoms): 28 s on one shared H100.", "rev-vdW-DF2 force constants of an adsorbate by finite differences in our DFT code (87 atoms): 285 s on 16 vCPUs (Intel Xeon)."]}